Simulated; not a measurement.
{"series": "Ge on As in InAs", "what_changes": "the dopant's concentration, and with it the shape of its ordered array", "about": "These values are gathered from the members' own records, and the series may have further members that aren't given here. A pair of members is compared in the methods that have both. The methods disagree on it if two put it in opposite orders, each by more than any stated margin, and it's otherwise too close to tell if one is within that margin. Signs are counted likewise. A percentage is null where the mean size is within the margin. Agreement between methods doesn't show that they're right.", "quantities": [{"quantity": "free electrons for each dopant, with holes negative", "methods_and_checks": ["Plane-wave PAW calculations in VASP 6.6.1 (our patched build) of ordered supercells with the undoped lattice, on r²SCAN's structures (with rVV10 in a layered host), with no spin–orbit coupling. Our own script unfolds their bands onto the host's."], "members": [{"member": "1.56% of the As sites (2.8×10²⁰ cm⁻³)", "r²SCAN": -1.0, "TASK": -1.0, "LAK": -1.0}, {"member": "3.12% of the As sites (5.6×10²⁰ cm⁻³)", "HSE06": -1.0, "r²SCAN": -1.0, "TASK": -1.0, "LAK": -1.0}, {"member": "3.7% of the As sites (6.6×10²⁰ cm⁻³)", "HSE06": -1.0, "r²SCAN": -1.0, "TASK": -1.0, "LAK": -1.0}, {"member": "6.25% of the As sites (1.1×10²¹ cm⁻³)", "HSE06": -1.0, "r²SCAN": -1.0, "TASK": -1.0, "LAK": -1.0}], "agreement": {"margin": 0.15, "all methods": {"on_each_member's_sign": {"agree": 4, "disagree": 0}, "on_each_pair's_order": {"agree": 0, "disagree": 0, "too_close_to_tell": 6}}, "TASK against r²SCAN": {"on_each_member's_sign": {"agree": 4, "disagree": 0}, "on_each_pair's_order": {"agree": 0, "disagree": 0, "too_close_to_tell": 6}, "mean_difference": 0.0, "mean_absolute_difference_as_percent_of_the_mean_size": 0.0, "mean_absolute_difference_in_changes_between_members_as_percent_of_their_mean_size": null}, "LAK against r²SCAN": {"on_each_member's_sign": {"agree": 4, "disagree": 0}, "on_each_pair's_order": {"agree": 0, "disagree": 0, "too_close_to_tell": 6}, "mean_difference": 0.0, "mean_absolute_difference_as_percent_of_the_mean_size": 0.0, "mean_absolute_difference_in_changes_between_members_as_percent_of_their_mean_size": null}, "HSE06 against r²SCAN": {"on_each_member's_sign": {"agree": 3, "disagree": 0}, "on_each_pair's_order": {"agree": 0, "disagree": 0, "too_close_to_tell": 3}, "mean_difference": 0.0, "mean_absolute_difference_as_percent_of_the_mean_size": 0.0, "mean_absolute_difference_in_changes_between_members_as_percent_of_their_mean_size": null}}}, {"quantity": "the change in the gap between the host's band edges, at the undoped lattice, in eV", "methods_and_checks": ["Plane-wave PAW calculations in VASP 6.6.1 (our patched build) of ordered supercells with the undoped lattice, on r²SCAN's structures (with rVV10 in a layered host), with no spin–orbit coupling. Our own script unfolds their bands onto the host's. None of these functionals has the carriers' dynamical screening, which narrows a real doped crystal's gap, and only the hybrid has part of their exchange. The gap's narrowing by carriers missed our check: for Si in β-Ga₂O₃ and Zn in GaAs, HSE06 gave only about 12% of that inferred from measurements, and the meta-GGAs about 5%. For 11 isovalent dopants in tetrahedral hosts and In₂O₃, HSE06's change of gap, with the lattice free, always had the measured sign, and a median error of 0.02 eV, or 18% (15 to 34% in the meta-GGAs). It missed our check on the differences between one host's dopants. The array's shape matters. For 147 dopants in two shapes of cell, scaled to one concentration, r²SCAN's change of gap differed by a median of 0.012 eV (28% of it), and for one in ten by over 0.04 eV, or more than its own size. The edges are the host's own, at Γ and at Γ, and each is the mean of any states that the dopant splits, at one k-point of the cell. Its own states, a split-off one or another valley may lie further into the gap."], "members": [{"member": "1.56% of the As sites (2.8×10²⁰ cm⁻³)", "r²SCAN": -0.035, "TASK": -0.042, "LAK": -0.047}, {"member": "3.12% of the As sites (5.6×10²⁰ cm⁻³)", "HSE06": -0.053, "r²SCAN": -0.031, "TASK": -0.04, "LAK": -0.047}, {"member": "3.7% of the As sites (6.6×10²⁰ cm⁻³)", "HSE06": -0.094, "r²SCAN": -0.061, "TASK": -0.074, "LAK": -0.08}, {"member": "6.25% of the As sites (1.1×10²¹ cm⁻³)", "HSE06": -0.063, "r²SCAN": -0.037, "TASK": -0.051, "LAK": -0.061}], "agreement": {"margin": 0.01, "all methods": {"on_each_member's_sign": {"agree": 4, "disagree": 0}, "on_each_pair's_order": {"agree": 3, "disagree": 0, "too_close_to_tell": 3}}, "TASK against r²SCAN": {"on_each_member's_sign": {"agree": 4, "disagree": 0}, "on_each_pair's_order": {"agree": 3, "disagree": 0, "too_close_to_tell": 3}, "mean_difference": -0.0107, "mean_absolute_difference_as_percent_of_the_mean_size": 26.2, "mean_absolute_difference_in_changes_between_members_as_percent_of_their_mean_size": 27.2}, "LAK against r²SCAN": {"on_each_member's_sign": {"agree": 4, "disagree": 0}, "on_each_pair's_order": {"agree": 3, "disagree": 0, "too_close_to_tell": 3}, "mean_difference": -0.0178, "mean_absolute_difference_as_percent_of_the_mean_size": 43.3, "mean_absolute_difference_in_changes_between_members_as_percent_of_their_mean_size": 42.4}, "HSE06 against r²SCAN": {"on_each_member's_sign": {"agree": 3, "disagree": 0}, "on_each_pair's_order": {"agree": 2, "disagree": 0, "too_close_to_tell": 1}, "mean_difference": -0.027, "mean_absolute_difference_as_percent_of_the_mean_size": 62.8, "mean_absolute_difference_in_changes_between_members_as_percent_of_their_mean_size": 36.7}}}, {"quantity": "the change in the gap once the lattice is free, in eV", "methods_and_checks": ["Plane-wave PAW calculations in VASP 6.6.1 (our patched build) of ordered supercells with the undoped lattice, on r²SCAN's structures (with rVV10 in a layered host), with no spin–orbit coupling. Our own script unfolds their bands onto the host's. None of these functionals has the carriers' dynamical screening, which narrows a real doped crystal's gap, and only the hybrid has part of their exchange. The gap's narrowing by carriers missed our check: for Si in β-Ga₂O₃ and Zn in GaAs, HSE06 gave only about 12% of that inferred from measurements, and the meta-GGAs about 5%. For 11 isovalent dopants in tetrahedral hosts and In₂O₃, HSE06's change of gap, with the lattice free, always had the measured sign, and a median error of 0.02 eV, or 18% (15 to 34% in the meta-GGAs). It missed our check on the differences between one host's dopants. The array's shape matters. For 147 dopants in two shapes of cell, scaled to one concentration, r²SCAN's change of gap differed by a median of 0.012 eV (28% of it), and for one in ten by over 0.04 eV, or more than its own size. The edges are the host's own, at Γ and at Γ, and each is the mean of any states that the dopant splits, at one k-point of the cell. Its own states, a split-off one or another valley may lie further into the gap. To that is added the undoped host's change of gap, in r²SCAN, under the strain that would free the doped cell."], "members": [{"member": "1.56% of the As sites (2.8×10²⁰ cm⁻³)", "r²SCAN": -0.036, "TASK": -0.044, "LAK": -0.048}, {"member": "3.12% of the As sites (5.6×10²⁰ cm⁻³)", "HSE06": -0.055, "r²SCAN": -0.034, "TASK": -0.043, "LAK": -0.05}, {"member": "3.7% of the As sites (6.6×10²⁰ cm⁻³)", "HSE06": -0.098, "r²SCAN": -0.065, "TASK": -0.077, "LAK": -0.083}, {"member": "6.25% of the As sites (1.1×10²¹ cm⁻³)", "HSE06": -0.068, "r²SCAN": -0.042, "TASK": -0.056, "LAK": -0.066}], "agreement": {"margin": 0.01, "all methods": {"on_each_member's_sign": {"agree": 4, "disagree": 0}, "on_each_pair's_order": {"agree": 3, "disagree": 0, "too_close_to_tell": 3}}, "TASK against r²SCAN": {"on_each_member's_sign": {"agree": 4, "disagree": 0}, "on_each_pair's_order": {"agree": 3, "disagree": 0, "too_close_to_tell": 3}, "mean_difference": -0.0107, "mean_absolute_difference_as_percent_of_the_mean_size": 24.3, "mean_absolute_difference_in_changes_between_members_as_percent_of_their_mean_size": 21.2}, "LAK against r²SCAN": {"on_each_member's_sign": {"agree": 4, "disagree": 0}, "on_each_pair's_order": {"agree": 3, "disagree": 0, "too_close_to_tell": 3}, "mean_difference": -0.0175, "mean_absolute_difference_as_percent_of_the_mean_size": 39.5, "mean_absolute_difference_in_changes_between_members_as_percent_of_their_mean_size": 38.4}, "HSE06 against r²SCAN": {"on_each_member's_sign": {"agree": 3, "disagree": 0}, "on_each_pair's_order": {"agree": 2, "disagree": 0, "too_close_to_tell": 1}, "mean_difference": -0.0267, "mean_absolute_difference_as_percent_of_the_mean_size": 56.7, "mean_absolute_difference_in_changes_between_members_as_percent_of_their_mean_size": 38.7}}}, {"quantity": "the Fermi level's depth into the valence band, in eV", "methods_and_checks": ["Plane-wave PAW calculations in VASP 6.6.1 (our patched build) of ordered supercells with the undoped lattice, on r²SCAN's structures (with rVV10 in a layered host), with no spin–orbit coupling. Our own script unfolds their bands onto the host's. The rise of the absorption edge, or of the Fermi level over the valence edge, missed our check: for 10 donors in oxides and GaN, HSE06's was always above the measured one, by a median of 0.24 eV, or 82%, and the meta-GGAs' by 0.23 to 0.29 eV. It had the right order in 39 of the 41 pairs of one lab's samples that differ by over 0.05 eV. Between two shapes of cell, for 120 donors and acceptors in r²SCAN, the dopant's effect on the Fermi level differed by a median of 0.006 eV (2% of its depth), and for one in ten by over 0.04 eV (9%). Its effect on the mass differed by under 4% of the mass for nine in ten."], "members": [{"member": "1.56% of the As sites (2.8×10²⁰ cm⁻³)", "r²SCAN": 0.11, "TASK": 0.112, "LAK": 0.104}, {"member": "3.12% of the As sites (5.6×10²⁰ cm⁻³)", "HSE06": 0.178, "r²SCAN": 0.168, "TASK": 0.171, "LAK": 0.159}, {"member": "3.7% of the As sites (6.6×10²⁰ cm⁻³)", "HSE06": 0.214, "r²SCAN": 0.2, "TASK": 0.204, "LAK": 0.191}, {"member": "6.25% of the As sites (1.1×10²¹ cm⁻³)", "HSE06": 0.263, "r²SCAN": 0.249, "TASK": 0.254, "LAK": 0.235}], "agreement": {"margin": 0.03, "all methods": {"on_each_member's_sign": {"agree": 4, "disagree": 0}, "on_each_pair's_order": {"agree": 6, "disagree": 0}}, "TASK against r²SCAN": {"on_each_member's_sign": {"agree": 4, "disagree": 0}, "on_each_pair's_order": {"agree": 6, "disagree": 0}, "mean_difference": 0.0035, "mean_absolute_difference_as_percent_of_the_mean_size": 1.9, "mean_absolute_difference_in_changes_between_members_as_percent_of_their_mean_size": 2.2}, "LAK against r²SCAN": {"on_each_member's_sign": {"agree": 4, "disagree": 0}, "on_each_pair's_order": {"agree": 6, "disagree": 0}, "mean_difference": -0.0095, "mean_absolute_difference_as_percent_of_the_mean_size": 5.2, "mean_absolute_difference_in_changes_between_members_as_percent_of_their_mean_size": 5.3}, "HSE06 against r²SCAN": {"on_each_member's_sign": {"agree": 3, "disagree": 0}, "on_each_pair's_order": {"agree": 3, "disagree": 0}, "mean_difference": 0.0127, "mean_absolute_difference_as_percent_of_the_mean_size": 6.2, "mean_absolute_difference_in_changes_between_members_as_percent_of_their_mean_size": 4.9}}}, {"quantity": "the holes' optical mass, in free electron masses", "methods_and_checks": ["Plane-wave PAW calculations in VASP 6.6.1 (our patched build) of ordered supercells with the undoped lattice, on r²SCAN's structures (with rVV10 in a layered host), with no spin–orbit coupling. Our own script unfolds their bands onto the host's. The masses missed our check against measured plasma energies: for 10 pairs of host and dopant, HSE06's median error was 32%, and the meta-GGAs' 19 to 34%. In HSE06, Mo in In₂O₃ got no mass, and counts as a miss. P in Ge was within 1%, Sn in In₂O₃ about 10% too light, C in GaAs 45% too heavy, and Nb in SrTiO₃ 65% too light. Two labs' masses for Al in ZnO themselves differ by a factor of 1.8. Between two shapes of cell, for 120 donors and acceptors in r²SCAN, the dopant's effect on the Fermi level differed by a median of 0.006 eV (2% of its depth), and for one in ten by over 0.04 eV (9%). Its effect on the mass differed by under 4% of the mass for nine in ten."], "members": [{"member": "1.56% of the As sites (2.8×10²⁰ cm⁻³)", "r²SCAN": 0.479, "TASK": 0.467, "LAK": 0.505}, {"member": "3.12% of the As sites (5.6×10²⁰ cm⁻³)", "HSE06": 0.435, "r²SCAN": 0.459, "TASK": 0.448, "LAK": 0.478}, {"member": "3.7% of the As sites (6.6×10²⁰ cm⁻³)", "HSE06": 0.445, "r²SCAN": 0.47, "TASK": 0.458, "LAK": 0.488}, {"member": "6.25% of the As sites (1.1×10²¹ cm⁻³)", "HSE06": 0.449, "r²SCAN": 0.473, "TASK": 0.46, "LAK": 0.491}], "agreement": {"margin": 0.04, "all methods": {"on_each_member's_sign": {"agree": 4, "disagree": 0}, "on_each_pair's_order": {"agree": 0, "disagree": 0, "too_close_to_tell": 6}}, "TASK against r²SCAN": {"on_each_member's_sign": {"agree": 4, "disagree": 0}, "on_each_pair's_order": {"agree": 0, "disagree": 0, "too_close_to_tell": 6}, "mean_difference": -0.012, "mean_absolute_difference_as_percent_of_the_mean_size": 2.6, "mean_absolute_difference_in_changes_between_members_as_percent_of_their_mean_size": null}, "LAK against r²SCAN": {"on_each_member's_sign": {"agree": 4, "disagree": 0}, "on_each_pair's_order": {"agree": 0, "disagree": 0, "too_close_to_tell": 6}, "mean_difference": 0.0203, "mean_absolute_difference_as_percent_of_the_mean_size": 4.3, "mean_absolute_difference_in_changes_between_members_as_percent_of_their_mean_size": null}, "HSE06 against r²SCAN": {"on_each_member's_sign": {"agree": 3, "disagree": 0}, "on_each_pair's_order": {"agree": 0, "disagree": 0, "too_close_to_tell": 3}, "mean_difference": -0.0243, "mean_absolute_difference_as_percent_of_the_mean_size": 5.2, "mean_absolute_difference_in_changes_between_members_as_percent_of_their_mean_size": null}}}, {"quantity": "the holes' optical mass over that of the undoped host's rigid bands with as many, less one, in %", "methods_and_checks": ["Plane-wave PAW calculations in VASP 6.6.1 (our patched build) of ordered supercells with the undoped lattice, on r²SCAN's structures (with rVV10 in a layered host), with no spin–orbit coupling. Our own script unfolds their bands onto the host's. Between two shapes of cell, for 120 donors and acceptors in r²SCAN, the dopant's effect on the Fermi level differed by a median of 0.006 eV (2% of its depth), and for one in ten by over 0.04 eV (9%). Its effect on the mass differed by under 4% of the mass for nine in ten."], "members": [{"member": "1.56% of the As sites (2.8×10²⁰ cm⁻³)", "r²SCAN": 5.0, "TASK": 6.0, "LAK": 7.0}, {"member": "3.12% of the As sites (5.6×10²⁰ cm⁻³)", "HSE06": -2.0, "r²SCAN": -1.0, "TASK": -1.0, "LAK": -1.0}, {"member": "3.7% of the As sites (6.6×10²⁰ cm⁻³)", "HSE06": -1.0, "r²SCAN": 0.0, "TASK": 0.0, "LAK": 1.0}, {"member": "6.25% of the As sites (1.1×10²¹ cm⁻³)", "HSE06": -5.0, "r²SCAN": -4.0, "TASK": -4.0, "LAK": -4.0}], "agreement": {"margin": 8.0, "all methods": {"on_each_member's_sign": {"agree": 0, "disagree": 0, "too_close_to_tell": 4}, "on_each_pair's_order": {"agree": 1, "disagree": 0, "too_close_to_tell": 5}}, "TASK against r²SCAN": {"on_each_member's_sign": {"agree": 0, "disagree": 0, "too_close_to_tell": 4}, "on_each_pair's_order": {"agree": 1, "disagree": 0, "too_close_to_tell": 5}, "mean_difference": 0.25, "mean_absolute_difference_as_percent_of_the_mean_size": null, "mean_absolute_difference_in_changes_between_members_as_percent_of_their_mean_size": null}, "LAK against r²SCAN": {"on_each_member's_sign": {"agree": 0, "disagree": 0, "too_close_to_tell": 4}, "on_each_pair's_order": {"agree": 1, "disagree": 0, "too_close_to_tell": 5}, "mean_difference": 0.75, "mean_absolute_difference_as_percent_of_the_mean_size": null, "mean_absolute_difference_in_changes_between_members_as_percent_of_their_mean_size": null}, "HSE06 against r²SCAN": {"on_each_member's_sign": {"agree": 0, "disagree": 0, "too_close_to_tell": 3}, "on_each_pair's_order": {"agree": 0, "disagree": 0, "too_close_to_tell": 3}, "mean_difference": -1.0, "mean_absolute_difference_as_percent_of_the_mean_size": null, "mean_absolute_difference_in_changes_between_members_as_percent_of_their_mean_size": null}}}, {"quantity": "the rise of the vertical absorption edge with holes, at the undoped lattice, in eV", "methods_and_checks": ["Plane-wave PAW calculations in VASP 6.6.1 (our patched build) of ordered supercells with the undoped lattice, on r²SCAN's structures (with rVV10 in a layered host), with no spin–orbit coupling. Our own script unfolds their bands onto the host's. None of these functionals has the carriers' dynamical screening, which narrows a real doped crystal's gap, and only the hybrid has part of their exchange. The rise of the absorption edge, or of the Fermi level over the valence edge, missed our check: for 10 donors in oxides and GaN, HSE06's was always above the measured one, by a median of 0.24 eV, or 82%, and the meta-GGAs' by 0.23 to 0.29 eV. It had the right order in 39 of the 41 pairs of one lab's samples that differ by over 0.05 eV."], "members": [{"member": "1.56% of the As sites (2.8×10²⁰ cm⁻³)", "r²SCAN": 0.185, "TASK": 0.175, "LAK": 0.156}, {"member": "3.12% of the As sites (5.6×10²⁰ cm⁻³)", "HSE06": 0.299, "r²SCAN": 0.309, "TASK": 0.295, "LAK": 0.267}, {"member": "3.7% of the As sites (6.6×10²⁰ cm⁻³)", "HSE06": 0.313, "r²SCAN": 0.33, "TASK": 0.312, "LAK": 0.284}, {"member": "6.25% of the As sites (1.1×10²¹ cm⁻³)", "HSE06": 0.466, "r²SCAN": 0.475, "TASK": 0.453, "LAK": 0.412}], "agreement": {"margin": 0.03, "all methods": {"on_each_member's_sign": {"agree": 4, "disagree": 0}, "on_each_pair's_order": {"agree": 5, "disagree": 0, "too_close_to_tell": 1}}, "TASK against r²SCAN": {"on_each_member's_sign": {"agree": 4, "disagree": 0}, "on_each_pair's_order": {"agree": 5, "disagree": 0, "too_close_to_tell": 1}, "mean_difference": -0.016, "mean_absolute_difference_as_percent_of_the_mean_size": 4.9, "mean_absolute_difference_in_changes_between_members_as_percent_of_their_mean_size": 4.5}, "LAK against r²SCAN": {"on_each_member's_sign": {"agree": 4, "disagree": 0}, "on_each_pair's_order": {"agree": 5, "disagree": 0, "too_close_to_tell": 1}, "mean_difference": -0.045, "mean_absolute_difference_as_percent_of_the_mean_size": 13.9, "mean_absolute_difference_in_changes_between_members_as_percent_of_their_mean_size": 11.9}, "HSE06 against r²SCAN": {"on_each_member's_sign": {"agree": 3, "disagree": 0}, "on_each_pair's_order": {"agree": 2, "disagree": 0, "too_close_to_tell": 1}, "mean_difference": -0.012, "mean_absolute_difference_as_percent_of_the_mean_size": 3.2, "mean_absolute_difference_in_changes_between_members_as_percent_of_their_mean_size": 4.8}}}, {"quantity": "the lattice's mean linear strain over the dopants' density, in Å³", "methods_and_checks": ["r²SCAN in VASP 6.6.1 (our patched build): the stress of an ordered supercell, relaxed at the undoped lattice, over the host's stiffness. Against measured lattices, for 17 dopants in Si, Ge, diamond, GaAs, GaSb and two oxides, the median error in the strain over the dopants' density was 0.25 Å³, or 9%, with every sign right, which passed our check. In those oxides, Nb's in SrTiO₃ was 1% too large, and Sn's in In₂O₃ 37% too small. It has no layered host."], "members": [{"member": "1.56% of the As sites (2.8×10²⁰ cm⁻³)", "r²SCAN": 0.3}, {"member": "3.12% of the As sites (5.6×10²⁰ cm⁻³)", "r²SCAN": 0.3}, {"member": "3.7% of the As sites (6.6×10²⁰ cm⁻³)", "r²SCAN": 0.32}, {"member": "6.25% of the As sites (1.1×10²¹ cm⁻³)", "r²SCAN": 0.27}]}]}